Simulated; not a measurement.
{"formula": "C5H6AuCl2N11", "space_group": "P-1", "property": "Mössbauer parameters", "of": {"nucleus": "197Au"}, "method": {"name": "r²SCAN+rVV10", "program": "dft", "known_error": "Those of linear gold(I) were 11 to 38% too small, and those of square-planar gold(III) up to 1.9 mm/s off, most of all where the measured one is near zero."}, "notes": ["Spin–orbit coupling is left out, which can move the gradients at and beside Au. In our tests it moved some heavy elements' by next to nothing, and Bi's in Bi₂Se₃ by over half.", "Where the asymmetry is near 1, the signs and Vzz's axis say little.", "The remaining notes are on the crystal's structure and ground state.", "r²SCAN makes azides too stable beside N₂. So an azide can seem stable though the real one would release energy by giving off N₂.", "In a crystal of molecules, the gap in r²SCAN+rVV10 was typically 35 to 45% narrower than by G₀W₀ in our tests."], "structure": {"cell": {"a": 7.214, "b": 7.948, "c": 11.155, "alpha": 93.43, "beta": 100.34, "gamma": 98.29}, "sites": [["Au", "2i", 0.2389, 0.1454, 0.0833], ["C", "2i", 0.0994, 0.0628, 0.3578], ["C", "2i", 0.2104, 0.3713, 0.4262], ["C", "2i", 0.2636, 0.2844, 0.2439], ["C", "2i", 0.3007, 0.5082, 0.3803], ["C", "2i", 0.4292, 0.5585, 0.1878], ["N", "2i", 0.016, 0.3337, 0.7945], ["N", "2i", 0.064, 0.3286, 0.8976], ["N", "2i", 0.1072, 0.3366, 0.0078], ["N", "2i", 0.1887, 0.234, 0.3408], ["N", "2i", 0.1945, 0.0125, 0.9136], ["N", "2i", 0.2484, 0.8756, 0.9069], ["N", "2i", 0.3341, 0.4518, 0.2678], ["N", "2i", 0.2947, 0.7454, 0.8916], ["N", "2i", 0.3678, 0.9546, 0.1599], ["N", "2i", 0.3975, 0.9837, 0.6608], ["N", "2i", 0.4873, 0.9934, 0.2521], ["H", "2i", 0.0503, 0.9367, 0.6383], ["H", "2i", 0.1093, 0.9762, 0.281], ["H", "2i", 0.1739, 0.0233, 0.4428], ["H", "2i", 0.3282, 0.6271, 0.1344], ["H", "2i", 0.4884, 0.4764, 0.1283], ["H", "2i", 0.4554, 0.352, 0.7555], ["Cl", "2i", 0.1434, 0.3566, 0.5625], ["Cl", "2i", 0.3663, 0.7094, 0.4449]], "relaxed_in": "r²SCAN+rVV10", "starting_structure": "a measured one from the Crystallography Open Database"}, "values": {"sites": {"Au": {"isomer_shift_mm_per_s": null, "quadrupole_splitting_mm_per_s": 3.08, "Vzz_1e21_V_per_m2": 25.2, "asymmetry": 0.99}}}, "ground_state": {"method": "r²SCAN+rVV10", "program": "dft", "energy_above_hull_meV_per_atom": 525, "magnetic_order": "none"}, "notes_on_the_results": {"notes": ["The parameters are for atoms at rest. Velocities are for the γ ray of 77.3 keV. The splitting has the sign of eQVzz, for the ground level's tabulated quadrupole moment Q of +547 mb (Stone, IAEA, INDC(NDS)-0833, 2021).", "At Au the isomer shift comes out as +2.28 mm/s.", "At Au the asymmetry is so near 1 that the quadrupole splitting and Vzz have no sign.", "By Löwdin's projections in the DFT code, Au's d orbitals hold 9.11 electrons, and dxy + dx²−y² − (dxz + dyz)/2 − dz² is −0.60, with z along the axis of Vzz. These counts move charge from anions to cations, so they compare only between sites with like neighbours, and to about 0.03 electron. A positive imbalance makes Vzz more positive, but uneven p orbitals, which aren't counted, often outweigh it.", "The isomer shift is against a source in Pt, from the density at the nucleus by a straight line that is fitted to the measured shifts of 12 sites. It misses those by nearly a fifth of their range, so the shift isn't given as a value."]}, "run_times": {"this_property": ["r²SCAN+rVV10 single point with electric field gradients (50 atoms, 75 k-points): 2.8 min on 4 vCPUs (Intel Xeon).", "r²SCAN+rVV10 single point (50 atoms, 75 k-points): 68 s on 16 vCPUs (Intel Xeon).", "Together these used 29 vCPU-minutes."]}}